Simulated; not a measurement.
{"series": "A molecule breaks one of a surface atom's bonds (the etchant: HCl; the surface: α-cristobalite SiO₂(101) with 4.9 single silanols per nm²; the site: 1; the bond: to *O (a back bond); the atom's end groups: Cl; the atom's bonds to the solid: 3)", "what_changes": "the proton's relay", "about": "These values are gathered from the members' own records, and the series may have further members that aren't given here. A pair of members is compared in the methods that have both. The methods disagree on it if two put it in opposite orders, each by more than any stated margin, and it's otherwise too close to tell if one is within that margin. Signs are counted likewise. A percentage is null where the mean size is within the margin. Agreement between methods doesn't show that they're right.", "quantities": [{"quantity": "the barrier from the lowest earlier minimum on the surface to the saddle, in eV", "methods_and_checks": ["Plane-wave PAW DFT on slabs in VASP 6.6.1, with no zero-point terms. A learned potential proposed the structures, r²SCAN+rVV10 converged them, and any other method is a single point on those. Where 17 saddles from the same search were set against experiments, mostly for small molecules on silicon and metals, r²SCAN+rVV10's energy from the gas was off by 0.38 eV on average (70% of their mean size), and too low in 16. Against seven measured activation energies of eliminations from silanes, halodisilanes and germanes in the gas, r²SCAN+rVV10 with zero-point terms was off by 0.18 eV on average (8%), and missed our mark on the changes between like reactions (0.28 eV off, or about 100% of their mean size). On those molecules ωB97M-V (7%) and CCSD(T) (5%) met our marks. The highest step of one atom's removal didn't predict the measured activation energies of eight whole etches of Si and SiO₂, and missed our mark. Three of those, all by halogens or their atoms, had a stage for which no path to a stable product was found, and the other five were off by 0.8 eV on average (about 80%). These checks, and any counts of repeated searches, are from calculations in our DFT code, another code. The quickest 26 of 28 steps that were searched afresh in both codes had the same sort of outcome, though in one a search found only a part of the path. Their r²SCAN+rVV10 barriers and other energies differed by a mean 0.018 eV (under 2%), and by at most 0.05 eV but for two reaction energies (0.13 and 0.28 eV), whose searches probably found different products. The other 2 weren't compared. RPBE has no dispersion term, so can put a state that dispersion binds, as it does a large adsorbed molecule, far too high. The methods' agreement is therefore also counted without it. A value “on a cluster” is a hybrid's on the slab, corrected to the named method on a cluster that is cut from it, and so isn't independent of that hybrid's."], "members": [{"member": "H₂O", "note": "Its own record lists a doubt. In its adsorbed complex a proton is shared or has passed to a base.", "r²SCAN+rVV10": 2.23, "CCSD(T) on a cluster": 2.31, "HSE06-D3(BJ)": 2.25, "rev-vdW-DF2": 2.17, "RPBE": 2.4, "ωB97M-V on a cluster": 2.28}, {"member": "none", "r²SCAN+rVV10": 1.85, "CCSD(T) on a cluster": 2.02, "HSE06-D3(BJ)": 1.85, "rev-vdW-DF2": 1.75, "RPBE": 1.87, "ωB97M-V on a cluster": 1.89}], "agreement": {"margin": 0.03, "all methods but CCSD(T) on a cluster and RPBE and ωB97M-V on a cluster": {"on_each_member's_sign": {"agree": 2, "disagree": 0}, "on_each_pair's_order": {"agree": 1, "disagree": 0}}, "all methods": {"on_each_member's_sign": {"agree": 2, "disagree": 0}, "on_each_pair's_order": {"agree": 1, "disagree": 0}}, "HSE06-D3(BJ) against r²SCAN+rVV10": {"on_each_member's_sign": {"agree": 2, "disagree": 0}, "on_each_pair's_order": {"agree": 1, "disagree": 0}, "mean_difference": 0.01, "mean_absolute_difference_as_percent_of_the_mean_size": 0.5, "mean_absolute_difference_in_changes_between_members_as_percent_of_their_mean_size": 5.3}, "rev-vdW-DF2 against r²SCAN+rVV10": {"on_each_member's_sign": {"agree": 2, "disagree": 0}, "on_each_pair's_order": {"agree": 1, "disagree": 0}, "mean_difference": -0.08, "mean_absolute_difference_as_percent_of_the_mean_size": 3.9, "mean_absolute_difference_in_changes_between_members_as_percent_of_their_mean_size": 10.5}, "CCSD(T) on a cluster against r²SCAN+rVV10": {"on_each_member's_sign": {"agree": 2, "disagree": 0}, "on_each_pair's_order": {"agree": 1, "disagree": 0}, "mean_difference": 0.125, "mean_absolute_difference_as_percent_of_the_mean_size": 6.1, "mean_absolute_difference_in_changes_between_members_as_percent_of_their_mean_size": 23.7}, "RPBE against r²SCAN+rVV10": {"on_each_member's_sign": {"agree": 2, "disagree": 0}, "on_each_pair's_order": {"agree": 1, "disagree": 0}, "mean_difference": 0.095, "mean_absolute_difference_as_percent_of_the_mean_size": 4.7, "mean_absolute_difference_in_changes_between_members_as_percent_of_their_mean_size": 39.5}, "ωB97M-V on a cluster against r²SCAN+rVV10": {"on_each_member's_sign": {"agree": 2, "disagree": 0}, "on_each_pair's_order": {"agree": 1, "disagree": 0}, "mean_difference": 0.045, "mean_absolute_difference_as_percent_of_the_mean_size": 2.2, "mean_absolute_difference_in_changes_between_members_as_percent_of_their_mean_size": 2.6}}}, {"quantity": "the largest rise on the whole way from the reactants to the products, any desorption included, in eV", "methods_and_checks": ["Plane-wave PAW DFT on slabs in VASP 6.6.1, with no zero-point terms. A learned potential proposed the structures, r²SCAN+rVV10 converged them, and any other method is a single point on those. Where 17 saddles from the same search were set against experiments, mostly for small molecules on silicon and metals, r²SCAN+rVV10's energy from the gas was off by 0.38 eV on average (70% of their mean size), and too low in 16. Against seven measured activation energies of eliminations from silanes, halodisilanes and germanes in the gas, r²SCAN+rVV10 with zero-point terms was off by 0.18 eV on average (8%), and missed our mark on the changes between like reactions (0.28 eV off, or about 100% of their mean size). On those molecules ωB97M-V (7%) and CCSD(T) (5%) met our marks. The highest step of one atom's removal didn't predict the measured activation energies of eight whole etches of Si and SiO₂, and missed our mark. Three of those, all by halogens or their atoms, had a stage for which no path to a stable product was found, and the other five were off by 0.8 eV on average (about 80%). These checks, and any counts of repeated searches, are from calculations in our DFT code, another code. The quickest 26 of 28 steps that were searched afresh in both codes had the same sort of outcome, though in one a search found only a part of the path. Their r²SCAN+rVV10 barriers and other energies differed by a mean 0.018 eV (under 2%), and by at most 0.05 eV but for two reaction energies (0.13 and 0.28 eV), whose searches probably found different products. The other 2 weren't compared. RPBE has no dispersion term, so can put a state that dispersion binds, as it does a large adsorbed molecule, far too high. The methods' agreement is therefore also counted without it. A value “on a cluster” is a hybrid's on the slab, corrected to the named method on a cluster that is cut from it, and so isn't independent of that hybrid's."], "members": [{"member": "H₂O", "note": "Its own record lists a doubt. In its adsorbed complex a proton is shared or has passed to a base. It includes the relay's own desorption. In r²SCAN+rVV10 its surface after the step lies 0.84 eV above the lowest product found, so a better way to the gas may need up to that much less.", "r²SCAN+rVV10": 2.32, "CCSD(T) on a cluster": 2.31, "HSE06-D3(BJ)": 2.25, "rev-vdW-DF2": 2.24, "RPBE": 2.4, "ωB97M-V on a cluster": 2.28}, {"member": "none", "r²SCAN+rVV10": 1.85, "CCSD(T) on a cluster": 2.02, "HSE06-D3(BJ)": 1.85, "rev-vdW-DF2": 1.75, "RPBE": 1.87, "ωB97M-V on a cluster": 1.89}], "agreement": {"margin": 0.03, "all methods but CCSD(T) on a cluster and RPBE and ωB97M-V on a cluster": {"on_each_member's_sign": {"agree": 2, "disagree": 0}, "on_each_pair's_order": {"agree": 1, "disagree": 0}}, "all methods": {"on_each_member's_sign": {"agree": 2, "disagree": 0}, "on_each_pair's_order": {"agree": 1, "disagree": 0}}, "HSE06-D3(BJ) against r²SCAN+rVV10": {"on_each_member's_sign": {"agree": 2, "disagree": 0}, "on_each_pair's_order": {"agree": 1, "disagree": 0}, "mean_difference": -0.035, "mean_absolute_difference_as_percent_of_the_mean_size": 1.7, "mean_absolute_difference_in_changes_between_members_as_percent_of_their_mean_size": 14.9}, "rev-vdW-DF2 against r²SCAN+rVV10": {"on_each_member's_sign": {"agree": 2, "disagree": 0}, "on_each_pair's_order": {"agree": 1, "disagree": 0}, "mean_difference": -0.09, "mean_absolute_difference_as_percent_of_the_mean_size": 4.3, "mean_absolute_difference_in_changes_between_members_as_percent_of_their_mean_size": 4.3}, "CCSD(T) on a cluster against r²SCAN+rVV10": {"on_each_member's_sign": {"agree": 2, "disagree": 0}, "on_each_pair's_order": {"agree": 1, "disagree": 0}, "mean_difference": 0.08, "mean_absolute_difference_as_percent_of_the_mean_size": 4.3, "mean_absolute_difference_in_changes_between_members_as_percent_of_their_mean_size": 38.3}, "RPBE against r²SCAN+rVV10": {"on_each_member's_sign": {"agree": 2, "disagree": 0}, "on_each_pair's_order": {"agree": 1, "disagree": 0}, "mean_difference": 0.05, "mean_absolute_difference_as_percent_of_the_mean_size": 2.4, "mean_absolute_difference_in_changes_between_members_as_percent_of_their_mean_size": 12.8}, "ωB97M-V on a cluster against r²SCAN+rVV10": {"on_each_member's_sign": {"agree": 2, "disagree": 0}, "on_each_pair's_order": {"agree": 1, "disagree": 0}, "mean_difference": 0.0, "mean_absolute_difference_as_percent_of_the_mean_size": 1.9, "mean_absolute_difference_in_changes_between_members_as_percent_of_their_mean_size": 17.0}}}, {"quantity": "the saddle's energy from the gas, in eV", "methods_and_checks": ["Plane-wave PAW DFT on slabs in VASP 6.6.1, with no zero-point terms. A learned potential proposed the structures, r²SCAN+rVV10 converged them, and any other method is a single point on those. Where 17 saddles from the same search were set against experiments, mostly for small molecules on silicon and metals, r²SCAN+rVV10's energy from the gas was off by 0.38 eV on average (70% of their mean size), and too low in 16. Against seven measured activation energies of eliminations from silanes, halodisilanes and germanes in the gas, r²SCAN+rVV10 with zero-point terms was off by 0.18 eV on average (8%), and missed our mark on the changes between like reactions (0.28 eV off, or about 100% of their mean size). On those molecules ωB97M-V (7%) and CCSD(T) (5%) met our marks. The highest step of one atom's removal didn't predict the measured activation energies of eight whole etches of Si and SiO₂, and missed our mark. Three of those, all by halogens or their atoms, had a stage for which no path to a stable product was found, and the other five were off by 0.8 eV on average (about 80%). These checks, and any counts of repeated searches, are from calculations in our DFT code, another code. The quickest 26 of 28 steps that were searched afresh in both codes had the same sort of outcome, though in one a search found only a part of the path. Their r²SCAN+rVV10 barriers and other energies differed by a mean 0.018 eV (under 2%), and by at most 0.05 eV but for two reaction energies (0.13 and 0.28 eV), whose searches probably found different products. The other 2 weren't compared. RPBE has no dispersion term, so can put a state that dispersion binds, as it does a large adsorbed molecule, far too high. The methods' agreement is therefore also counted without it. A value “on a cluster” is a hybrid's on the slab, corrected to the named method on a cluster that is cut from it, and so isn't independent of that hybrid's."], "members": [{"member": "H₂O", "note": "Its own record lists a doubt. In its adsorbed complex a proton is shared or has passed to a base.", "r²SCAN+rVV10": 0.82, "CCSD(T) on a cluster": 1.2, "HSE06-D3(BJ)": 0.91, "rev-vdW-DF2": 0.88, "RPBE": 1.96, "ωB97M-V on a cluster": 1.01}, {"member": "none", "r²SCAN+rVV10": 1.35, "CCSD(T) on a cluster": 1.55, "HSE06-D3(BJ)": 1.36, "rev-vdW-DF2": 1.29, "RPBE": 1.74, "ωB97M-V on a cluster": 1.41}], "agreement": {"margin": 0.03, "all methods but CCSD(T) on a cluster and RPBE and ωB97M-V on a cluster": {"on_each_member's_sign": {"agree": 2, "disagree": 0}, "on_each_pair's_order": {"agree": 1, "disagree": 0}}, "all methods": {"on_each_member's_sign": {"agree": 2, "disagree": 0}, "on_each_pair's_order": {"agree": 0, "disagree": 1}}, "HSE06-D3(BJ) against r²SCAN+rVV10": {"on_each_member's_sign": {"agree": 2, "disagree": 0}, "on_each_pair's_order": {"agree": 1, "disagree": 0}, "mean_difference": 0.05, "mean_absolute_difference_as_percent_of_the_mean_size": 4.6, "mean_absolute_difference_in_changes_between_members_as_percent_of_their_mean_size": 15.1}, "rev-vdW-DF2 against r²SCAN+rVV10": {"on_each_member's_sign": {"agree": 2, "disagree": 0}, "on_each_pair's_order": {"agree": 1, "disagree": 0}, "mean_difference": 0.0, "mean_absolute_difference_as_percent_of_the_mean_size": 5.5, "mean_absolute_difference_in_changes_between_members_as_percent_of_their_mean_size": 22.6}, "CCSD(T) on a cluster against r²SCAN+rVV10": {"on_each_member's_sign": {"agree": 2, "disagree": 0}, "on_each_pair's_order": {"agree": 1, "disagree": 0}, "mean_difference": 0.29, "mean_absolute_difference_as_percent_of_the_mean_size": 26.7, "mean_absolute_difference_in_changes_between_members_as_percent_of_their_mean_size": 34.0}, "RPBE against r²SCAN+rVV10": {"on_each_member's_sign": {"agree": 2, "disagree": 0}, "on_each_pair's_order": {"agree": 0, "disagree": 1}, "mean_difference": 0.765, "mean_absolute_difference_as_percent_of_the_mean_size": 70.5, "mean_absolute_difference_in_changes_between_members_as_percent_of_their_mean_size": 141.5}, "ωB97M-V on a cluster against r²SCAN+rVV10": {"on_each_member's_sign": {"agree": 2, "disagree": 0}, "on_each_pair's_order": {"agree": 1, "disagree": 0}, "mean_difference": 0.125, "mean_absolute_difference_as_percent_of_the_mean_size": 11.5, "mean_absolute_difference_in_changes_between_members_as_percent_of_their_mean_size": 24.5}}}, {"quantity": "the adsorption energy, in eV", "methods_and_checks": ["Plane-wave PAW DFT on slabs in VASP 6.6.1, with no zero-point terms. A learned potential proposed the structures, r²SCAN+rVV10 converged them, and any other method is a single point on those. Where 17 saddles from the same search were set against experiments, mostly for small molecules on silicon and metals, r²SCAN+rVV10's energy from the gas was off by 0.38 eV on average (70% of their mean size), and too low in 16. Against seven measured activation energies of eliminations from silanes, halodisilanes and germanes in the gas, r²SCAN+rVV10 with zero-point terms was off by 0.18 eV on average (8%), and missed our mark on the changes between like reactions (0.28 eV off, or about 100% of their mean size). On those molecules ωB97M-V (7%) and CCSD(T) (5%) met our marks. The highest step of one atom's removal didn't predict the measured activation energies of eight whole etches of Si and SiO₂, and missed our mark. Three of those, all by halogens or their atoms, had a stage for which no path to a stable product was found, and the other five were off by 0.8 eV on average (about 80%). These checks, and any counts of repeated searches, are from calculations in our DFT code, another code. The quickest 26 of 28 steps that were searched afresh in both codes had the same sort of outcome, though in one a search found only a part of the path. Their r²SCAN+rVV10 barriers and other energies differed by a mean 0.018 eV (under 2%), and by at most 0.05 eV but for two reaction energies (0.13 and 0.28 eV), whose searches probably found different products. The other 2 weren't compared. RPBE has no dispersion term, so can put a state that dispersion binds, as it does a large adsorbed molecule, far too high. The methods' agreement is therefore also counted without it. A value “on a cluster” is a hybrid's on the slab, corrected to the named method on a cluster that is cut from it, and so isn't independent of that hybrid's."], "members": [{"member": "H₂O", "note": "Its own record lists a doubt. In its adsorbed complex a proton is shared or has passed to a base.", "r²SCAN+rVV10": -1.4, "CCSD(T) on a cluster": -1.1, "HSE06-D3(BJ)": -1.34, "rev-vdW-DF2": -1.29, "RPBE": -0.44, "ωB97M-V on a cluster": -1.27}, {"member": "none", "r²SCAN+rVV10": -0.49, "CCSD(T) on a cluster": -0.47, "HSE06-D3(BJ)": -0.48, "rev-vdW-DF2": -0.46, "RPBE": -0.13, "ωB97M-V on a cluster": -0.47}], "agreement": {"margin": 0.03, "all methods but CCSD(T) on a cluster and RPBE and ωB97M-V on a cluster": {"on_each_member's_sign": {"agree": 2, "disagree": 0}, "on_each_pair's_order": {"agree": 1, "disagree": 0}}, "all methods": {"on_each_member's_sign": {"agree": 2, "disagree": 0}, "on_each_pair's_order": {"agree": 1, "disagree": 0}}, "HSE06-D3(BJ) against r²SCAN+rVV10": {"on_each_member's_sign": {"agree": 2, "disagree": 0}, "on_each_pair's_order": {"agree": 1, "disagree": 0}, "mean_difference": 0.035, "mean_absolute_difference_as_percent_of_the_mean_size": 3.7, "mean_absolute_difference_in_changes_between_members_as_percent_of_their_mean_size": 5.5}, "rev-vdW-DF2 against r²SCAN+rVV10": {"on_each_member's_sign": {"agree": 2, "disagree": 0}, "on_each_pair's_order": {"agree": 1, "disagree": 0}, "mean_difference": 0.07, "mean_absolute_difference_as_percent_of_the_mean_size": 7.4, "mean_absolute_difference_in_changes_between_members_as_percent_of_their_mean_size": 8.8}, "CCSD(T) on a cluster against r²SCAN+rVV10": {"on_each_member's_sign": {"agree": 2, "disagree": 0}, "on_each_pair's_order": {"agree": 1, "disagree": 0}, "mean_difference": 0.16, "mean_absolute_difference_as_percent_of_the_mean_size": 16.9, "mean_absolute_difference_in_changes_between_members_as_percent_of_their_mean_size": 30.8}, "RPBE against r²SCAN+rVV10": {"on_each_member's_sign": {"agree": 2, "disagree": 0}, "on_each_pair's_order": {"agree": 1, "disagree": 0}, "mean_difference": 0.66, "mean_absolute_difference_as_percent_of_the_mean_size": 69.8, "mean_absolute_difference_in_changes_between_members_as_percent_of_their_mean_size": 65.9}, "ωB97M-V on a cluster against r²SCAN+rVV10": {"on_each_member's_sign": {"agree": 2, "disagree": 0}, "on_each_pair's_order": {"agree": 1, "disagree": 0}, "mean_difference": 0.075, "mean_absolute_difference_as_percent_of_the_mean_size": 7.9, "mean_absolute_difference_in_changes_between_members_as_percent_of_their_mean_size": 12.1}}}, {"quantity": "the reaction energy, in eV", "methods_and_checks": ["Plane-wave PAW DFT on slabs in VASP 6.6.1, with no zero-point terms. A learned potential proposed the structures, r²SCAN+rVV10 converged them, and any other method is a single point on those. Where 17 saddles from the same search were set against experiments, mostly for small molecules on silicon and metals, r²SCAN+rVV10's energy from the gas was off by 0.38 eV on average (70% of their mean size), and too low in 16. Against seven measured activation energies of eliminations from silanes, halodisilanes and germanes in the gas, r²SCAN+rVV10 with zero-point terms was off by 0.18 eV on average (8%), and missed our mark on the changes between like reactions (0.28 eV off, or about 100% of their mean size). On those molecules ωB97M-V (7%) and CCSD(T) (5%) met our marks. The highest step of one atom's removal didn't predict the measured activation energies of eight whole etches of Si and SiO₂, and missed our mark. Three of those, all by halogens or their atoms, had a stage for which no path to a stable product was found, and the other five were off by 0.8 eV on average (about 80%). These checks, and any counts of repeated searches, are from calculations in our DFT code, another code. The quickest 26 of 28 steps that were searched afresh in both codes had the same sort of outcome, though in one a search found only a part of the path. Their r²SCAN+rVV10 barriers and other energies differed by a mean 0.018 eV (under 2%), and by at most 0.05 eV but for two reaction energies (0.13 and 0.28 eV), whose searches probably found different products. The other 2 weren't compared. RPBE has no dispersion term, so can put a state that dispersion binds, as it does a large adsorbed molecule, far too high. The methods' agreement is therefore also counted without it. A value “on a cluster” is a hybrid's on the slab, corrected to the named method on a cluster that is cut from it, and so isn't independent of that hybrid's. A relay comes back unchanged, so it can't change this energy. Any differences here only show which forms of the surface and the product each case's search found."], "members": [{"member": "H₂O", "note": "Its own record lists a doubt. In its adsorbed complex a proton is shared or has passed to a base. It's to the lowest product found, which is at another bond or site than the path. The path's own is +0.91 eV in r²SCAN+rVV10.", "r²SCAN+rVV10": 0.08, "HSE06-D3(BJ)": 0.11, "rev-vdW-DF2": 0.11, "RPBE": 0.56}, {"member": "none", "note": "It's to the lowest product found, which is at another bond or site than the path. The path's own is +0.88 eV in r²SCAN+rVV10.", "r²SCAN+rVV10": 0.08, "HSE06-D3(BJ)": 0.11, "rev-vdW-DF2": 0.11, "RPBE": 0.57}], "agreement": {"margin": 0.03, "all methods but RPBE": {"on_each_member's_sign": {"agree": 2, "disagree": 0}, "on_each_pair's_order": {"agree": 0, "disagree": 0, "too_close_to_tell": 1}}, "all methods": {"on_each_member's_sign": {"agree": 2, "disagree": 0}, "on_each_pair's_order": {"agree": 0, "disagree": 0, "too_close_to_tell": 1}}, "HSE06-D3(BJ) against r²SCAN+rVV10": {"on_each_member's_sign": {"agree": 2, "disagree": 0}, "on_each_pair's_order": {"agree": 0, "disagree": 0, "too_close_to_tell": 1}, "mean_difference": 0.03, "mean_absolute_difference_as_percent_of_the_mean_size": 37.5, "mean_absolute_difference_in_changes_between_members_as_percent_of_their_mean_size": null}, "rev-vdW-DF2 against r²SCAN+rVV10": {"on_each_member's_sign": {"agree": 2, "disagree": 0}, "on_each_pair's_order": {"agree": 0, "disagree": 0, "too_close_to_tell": 1}, "mean_difference": 0.03, "mean_absolute_difference_as_percent_of_the_mean_size": 37.5, "mean_absolute_difference_in_changes_between_members_as_percent_of_their_mean_size": null}, "RPBE against r²SCAN+rVV10": {"on_each_member's_sign": {"agree": 2, "disagree": 0}, "on_each_pair's_order": {"agree": 0, "disagree": 0, "too_close_to_tell": 1}, "mean_difference": 0.485, "mean_absolute_difference_as_percent_of_the_mean_size": 606.2, "mean_absolute_difference_in_changes_between_members_as_percent_of_their_mean_size": null}}}]}